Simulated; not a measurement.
{"material": "amorphous W₈₀La₂₀", "family": "amorphous metals", "design": {"base": "W", "second": "La", "second_percent": 20, "third": null, "third_percent": 0, "fourth": null, "fourth_percent": 0}, "nominal_atomic_percent": {"La": 20.0, "W": 80.0}, "method": "The learned potential PET-MAD-S 1.6 cooled 6 melts of about 100 atoms (starting temperature 2800 to 2900 K) at 22 to 66 K/ps, with its pressure corrected to DFT's, to 45% of their starting temperature, and then to 300 K in a few ps. r²SCAN then relaxed each glass's atoms and volume at 0 K. So fast a quench leaves more disorder than a real glass has, and the composition may really crystallise or unmix. VASP then calculated the cells in r²SCAN at one k-point, without spin. A cell counts as relaxed if no force is over 0.15 eV/Å. A learned potential proposes how the ions follow a strain, and directions in which it slides are pinned. That can leave one cell's modulus a fifth too high. The moduli are Voigt's averages, an upper bound. Neighbours are counted within the mean of their solid-angle shells, and their means are over the atoms. The mean bond length averages each kind of bond's median. In the list of neighbours alone, the pairs of La with any metal are instead counted up to the first minimum in each pair's radial distribution function, pooled over our metallic glasses: 4.76 Å for La–La and 4.20 Å for La–W. Those minima are broad, and cutoffs that were 0.1 Å shorter would lower the count around La by 4%. The longest of those pairs needn't touch. The solid-angle shells leave out a large atom's furthest neighbours, so the mean coordination number is under this list's average of 12.8, and the mean bond length is shorter than it would be over this list's pairs. Counts up to those minima weren't in the check against measurements. The formation energy is from the elements' crystals and molecules, whose runs had their own cutoff and k-meshes, with no correction.", "check_against_measurements": {"summary": "Against measurements on amorphous metals, this method's mean error, and its root-mean-square error in a change, were: density 3% high and 9% (31 cases); Young's modulus 9% low and 17% (58 cases, and 2 with no value). Over amorphous materials of all sorts, they were 1% high and 2% for 50 bond lengths, and 1% high and 13% for 53 coordination numbers. No formation energy or thermal conductivity was compared. Magnetisations were compared almost only for alloys rich in Fe, Co and Ni. The spins start parallel, so a dilute alloy can keep a moment here and really be no ferromagnet, as Co₄₅Y₅₅ did, with 0.12 T.", "properties": {"density": {"bar": "missed, with an error in a change of 9%, against a bar of 5.5% and 80% for predicting no change", "least_change_taken_as_resolved": "10%"}, "Young's modulus": {"bar": "missed, with an error in a change of 17% (20% among films), against a bar of 11% and 81% for predicting no change", "least_change_taken_as_resolved": "22%"}}}, "caution": "Some of these results are doubtful; see the notes after them.", "density_g_per_cm3": {"mean": 13.829, "standard_error": 0.076, "cells": 6}, "youngs_modulus_gpa": null, "mean_coordination": {"mean": 12.283, "standard_error": 0.061, "cells": 6}, "mean_bond_length_angstrom": {"mean": 3.046, "standard_error": 0.005, "cells": 6}, "formation_energy_ev_per_atom": {"mean": 0.504, "standard_error": 0.006, "cells": 6}, "reuss_lower_bound_on_youngs_modulus_gpa": null, "neighbours": {"La": {"La": {"number": 6.333, "median_distance_angstrom": 3.871}, "W": {"number": 8.075, "median_distance_angstrom": 3.418}}, "W": {"La": {"number": 2.019, "median_distance_angstrom": 3.418}, "W": {"number": 10.429, "median_distance_angstrom": 2.846}}}, "notes_on_the_results": {"known_limit": "A later test found that the cells of amorphous W₈₀La₂₀ have partly unmixed. On average, W is 97% of the atoms in a cell's richer half and 51% in the other, where a random mix would give about 87% and 73%. The means over the cells may therefore depend on their size, and needn't be a uniform film's. The mean bond length averages each kind of bond's median length, by their numbers. So it isn't a true mean, and can't show a tail of long bonds.", "why_null": "Values of youngs_modulus_gpa and reuss_lower_bound_on_youngs_modulus_gpa that aren't known to be sound are left out.", "remarks": ["1 of the 6 melts showed Bragg peaks at first, and ended amorphous only when cooled again, faster."]}, "run_times": ["melt and quench on the learned potential PET-MAD-S 1.6, 6 runs (100 atoms): 4,931 to 8,180 s each on 4 vCPUs (AMD EPYC).", "r²SCAN relaxation in VASP, 6 runs (100 atoms): 2,461 to 5,627 s each on 16 vCPUs (AMD EPYC, Intel Xeon).", "r²SCAN elastic constants in VASP, 6 runs (100 atoms): 2,351 to 5,653 s each on 16 vCPUs (AMD EPYC, Intel Xeon)."]}